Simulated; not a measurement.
{"formula": "C4H12N6", "space_group": "P2_1/c", "property": "relaxed structure and formation energy", "method": {"name": "r²SCAN+rVV10", "program": "dft", "known_error": "On molecular and organic crystals with hydrogen in our tests, none with a Hubbard U, it put 14 formation energies 0.1 eV per atom below their measured enthalpies, and made volumes 5% too small, on average. Its competing phases and elements may have used any of our builds. Put on one zero, their energies agreed within 0.13 meV per atom in nine of ten, but about one magnetic run in fifty ended in another state."}, "notes": ["The hull is built from a list of measured and predicted phases of these elements, in the same method. Most of those were relaxed by a learned potential and then loosely by DFT, which in a few left the potential's cell as it was.", "The formation energy leaves out zero-point energy, which matters with so much hydrogen, and in our tests those of compounds rich in N–H bonds lay 0.06 to 0.19 eV per atom below their measured enthalpies.", "The cohesive energy is relative to free atoms, and not to free molecules.", "An organic compound can lie far above the hull and still keep, since its bonds change only over high barriers.", "The groups are judged by their atoms' distances, and leave out bonds to metals.", "A label such as C1 counts that element's sites, in the structure's order.", "The formation energy is relative to graphite, H₂ molecules and N₂ molecules.", "Our list of phases has no other structure of this formula, so none was compared.", "In a crystal of molecules, the gap in r²SCAN+rVV10 was typically 35 to 45% narrower than by G₀W₀ in our tests."], "structure": {"cell": {"a": 6.168, "b": 4.774, "c": 12.529, "beta": 117.71}, "sites": [["C", "4e", 0.2096, 0.1873, 0.4611], ["C", "4e", 0.2821, 0.5971, 0.1326], ["H", "4e", -0.0002, 0.0398, 0.1041], ["H", "4e", 0.1523, 0.5687, 0.2561], ["H", "4e", 0.2603, 0.009, 0.4215], ["H", "4e", 0.3348, 0.769, 0.0903], ["H", "4e", 0.3745, 0.1925, 0.0184], ["H", "4e", 0.4459, 0.0264, 0.688], ["N", "4e", 0.0412, 0.1386, 0.8632], ["N", "4e", 0.1058, 0.0874, 0.5384], ["N", "4e", 0.1868, 0.7193, 0.2074]], "relaxed_in": "r²SCAN+rVV10", "before_relaxation": {"source": "a measured one from the Crystallography Open Database", "space_group": "P2_1/c", "cell": {"a": 6.324, "b": 4.863, "c": 12.779, "beta": 117.6}, "sites": [["C", "4e", 0.2102, 0.1941, 0.4623], ["C", "4e", 0.2764, 0.5801, 0.1307], ["H", "4e", 0.011, 0.003, 0.123], ["H", "4e", 0.163, 0.572, 0.241], ["H", "4e", 0.2686, 0.0404, 0.4346], ["H", "4e", 0.3241, 0.7259, 0.0942], ["H", "4e", 0.3425, 0.1835, 0.0076], ["H", "4e", 0.4168, 0.0305, 0.6768], ["N", "4e", 0.0199, 0.1588, 0.8621], ["N", "4e", 0.099, 0.096, 0.535], ["N", "4e", 0.2024, 0.704, 0.2101]]}}, "values": {"formation_energy_eV_per_atom": 0.004, "energy_above_hull_meV_per_atom": 281, "cohesive_energy_eV_per_atom": 3.98, "band_gap_eV": 4.84, "gap_is_direct": false, "least_direct_gap_eV": 5.13, "density_g_per_cm3": 1.47, "volume_Å3_per_atom": 7.42, "magnetic_order": "none", "covalent_groups_of_non_metals_per_formula_unit": {"C4H12N6": 1}, "dimensions_of_bonding": 0, "is_polar": false, "nearest_neighbours_Å": {"H–N": 1.03, "C–H": 1.09, "C–N": 1.44}, "neighbours": {"C1 and C2": "2 H at 1.09 to 1.10 Å (108 to 109° apart) and 2 N at 1.44 to 1.47 Å (N–C–N 113°)", "H1 and H2": "1 N at 1.03 Å, facing 1 N at 2.03 to 2.18 Å (N–H···N 164 to 177°)", "H3, H4, H5 and H6": "1 C at 1.09 to 1.10 Å", "N1 and N3": "1 H at 1.03 Å, 1 N at 1.44 Å and 1 C at 1.44 to 1.45 Å (N–N–C 111 to 112°)", "N2": "2 C at 1.47 Å and 1 N at 1.47 Å"}, "lowest_mixture_of_other_formulas": [{"formula": "NH3", "space_group": "P2_13", "share_of_atoms": 0.545, "formation_energy_eV_per_atom": -0.365, "structure_is_from": "the Materials Project"}, {"formula": "C3H6N6", "space_group": "P2_1/c", "share_of_atoms": 0.341, "formation_energy_eV_per_atom": -0.23}, {"formula": "C", "share_of_atoms": 0.114}], "energy_above_that_mixture_meV_per_atom": 281}, "measured": ["Measured at 295 K: a = 6.324 Å, b = 4.863 Å, c = 12.779 Å and β = 117.60° (Albov et al., Acta Crystallographica E, 2006; COD 2208765). The relaxed volume is 6.2% smaller. In the measured cell, the relaxed fractional coordinates put every atom but H within 0.17 Å of its measured place, and every H within 0.29 Å. A measured place of H is often rough, above all where it was found with X-rays, which hardly see H and put it too near the atom that it is bonded to.", "Measured: volume 7.92 Å³/atom (295 K, diffraction)."], "notes_on_the_results": {"notes": ["DFT reaches this structure both by itself and after a learned potential has taken the relaxation's first steps. No distortion of lower symmetry was looked for, except any that an order of spins or orbitals brings, so the crystal may be unstable against one.", "Its volume ends 6% smaller than in the measured structure from which it began. The calculation leaves out thermal and zero-point expansion.", "The strongest bonds, judged by their lengths, form separate C₄H₁₂N₆ groups, and the shortest contact between those is H–N at 2.03 Å. Between atoms other than H it is N–N at 3.03 Å.", "The relaxed crystal is itself among the listed phases, and the Materials Project or the COD lists a sample in its space group.", "No moments survive from a start with parallel spins.", "The band gap is indirect, from the zone-boundary point k = (0.5, 0.5, −0.5) to the zone-boundary point k = (0.5, 0, 0). The least direct gap lies at the zone-boundary point k = (0.5, 0, 0). Here k is in the reciprocal axes of the conventional cell."]}, "run_times": {"relaxation_and_ground_state": ["The learned potential PET-MAD, first guess at the structure, which DFT may not use (44 atoms): 23 s on 4 vCPUs (AMD EPYC).", "r²SCAN+rVV10 single point, 2 runs (44 atoms, spin-polarised): 8 s (32 k-points) and 10 s (24 k-points) on 16 vCPUs (AMD EPYC).", "r²SCAN+rVV10 relaxation, 4 runs (44 atoms): from 9 s (16 k-points, 9 steps) to 15 s (32 k-points, 13 steps) on 16 vCPUs (AMD EPYC), summing to 47 s.", "r²SCAN+rVV10 single point with band energies, 3 runs (44 atoms, 32 k-points): from 8 s (bands at 32 k-points) to 12 s (bands at 87 k-points) on 16 vCPUs (AMD EPYC), summing to 29 s.", "Together these used 27 vCPU-minutes."]}}